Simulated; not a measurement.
{"formula": "Zr2FeRu", "space_group": "P4/mmm", "property": "magnetic ground state among collinear orders", "method": {"name": "r²SCAN", "program": "dft", "known_error": "On metals of V to Ni other than oxides and halides in our tests, it told rightly whether a magnet has a net moment or is an antiferromagnet in 82 of 96, made strong magnets' net moments 14% too large on average, and gave moments to 13 of 22 that have no magnetic order. Its competing phases and elements may have used any of our builds. Put on one zero, their energies agreed within 0.13 meV per atom in nine of ten, but about one magnetic run in fifty ended in another state."}, "notes": ["The moments are spins alone, and a site's is that within a sphere whose radius is about 0.4 of its atom's shortest bond.", "r²SCAN puts the magnetic metals Cr, Fe and Co too low in energy beside many of their compounds, so one that has been made can seem unstable, most of all where that element is among its competing phases.", "Plain r²SCAN's moments in the antiferromagnetic metals that we tested were about right where the measured ones are large, but 1 to 2 μB too high where those are about 2 μB or less. Plain r²SCAN also gives moments, small or large, to many metals that have no magnetic order."], "caution": "Some of these results are doubtful; see the notes after them.", "structure": {"cell": {"a": 3.233, "c": 6.415}, "sites": [["Zr", "2g", 0, 0, 0.2443], ["Fe", "1c", 0.5, 0.5, 0], ["Ru", "1d", 0.5, 0.5, 0.5]], "relaxed_in": "r²SCAN", "starting_structure": "a calculated one from the Alexandria database"}, "values": {"magnetic_order": "antiferromagnetic", "kind_of_order_is_decided_in_this_method": true, "net_moment_μB_per_formula_unit": 0.0, "site_moments_μB": {"Zr": [0.22, -0.22], "Fe": [1.43, -1.43]}, "list_of_orders": [{"order": "the ground state's order (spins opposed in none of the Fe–Fe pairs at 3.23 Å, all at 6.44 Å and none at 6.46 Å)", "energy_meV_per_magnetic_atom": -10.5}, {"order": "spins opposed in none of the Fe–Fe pairs at 3.23 Å, half at 6.44 Å and none at 6.46 Å", "energy_meV_per_magnetic_atom": -7.2}, {"order": "parallel spins on Fe", "energy_meV_per_magnetic_atom": 0}, {"order": "spins opposed in half of the Fe–Fe pairs at 3.23 Å, none at 6.44 Å and none at 6.46 Å", "energy_meV_per_magnetic_atom": 27}, {"order": "spins opposed in all of the Fe–Fe pairs at 3.23 Å, none at 6.44 Å and none at 6.46 Å (1.0 μB on Fe)", "energy_meV_per_magnetic_atom": 98}]}, "ground_state": {"method": "r²SCAN", "program": "dft", "energy_above_hull_meV_per_atom": 60}, "notes_on_the_results": {"notes": ["By their coarse meshes of k-points, the list's energies can be several meV off.", "Spins are parallel out to 4.57 Å, and opposed in all of the Fe–Fe pairs at 6.42 Å and in none at 6.47 Å. The spins form alternating (001) layers, 6.4 Å apart.", "This is the lowest state found from 12 collinear starts. The list's distances and energies, per Fe, are from rougher runs with fewer k-points, on the structure relaxed from parallel spins. With the two compared states relaxed and with the full k-points, this state lies 11.9 meV per Fe below parallel spins. The list leaves out further states, from +39 up."]}}